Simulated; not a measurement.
{"formula": "SrCu3Sb2", "space_group": "C2/m", "property": "optical response and colour of a metal", "method": {"name": "r²SCAN", "program": "dft", "known_error": "In our tests on 21 metals, its reflectance near 633 nm missed the measured one by 4 percentage points in the median, but by 19 to 28 in copper, TiN and AuAl₂, and in an earlier test by 38 in VN."}, "notes": ["The spectrum is that of independent particles, without local fields or spin–orbit coupling. The free electrons' damping isn't calculated, but taken as 0.1 eV. The transitions between bands are smeared by 0.1 eV, and their lifetimes, which would smooth peaks and dips, are left out.", "A reflectance is a flat surface's at normal incidence, and the colour is that of its mirror reflection in daylight. They and ε are means over polarisations. The film is free-standing and has that mean ε, and the sunlight is AM1.5G. The sphere is far smaller than the wavelength, and a value for a range is a mean over photon energy.", "r²SCAN puts the filled d bands of Cu too high, so any transitions from them begin too low, in a true metal by some tenths of an eV.", "The lowest plasmon is taken as the first energy at which ε₁ rises through zero with an ε₂ under 2, or under 5 if that zero is sharp. The strongest peak of energy loss can lie far higher. Over 8 eV ε₁ often grazes zero, so the plasmon can be many eV wide, and another zero could have counted. Its energy hasn't been tested against measurement."], "values": {"unscreened_plasma_energy_of_free_electrons_eV": 3.24, "least_unscreened_plasma_energy_over_polarisations_eV": 1.99, "polarisation_of_plasmon_and_onset": "in the direction in which the crystal conducts best", "lowest_plasmon_eV": 13.65, "interband_onset_eV": null, "reflectance_percent": {"450 nm": 45, "550 nm": 45, "633 nm": 44, "650 nm": 43}, "permittivity_at_633_nm": {"ε1": 8.2, "ε2": 15}, "interband_ε2": {"0.5 eV": 22, "0.75 eV": 21, "1 eV": 16, "1.25 eV": 14, "1.5 eV": 13, "2 eV": 15, "3 eV": 15, "5 eV": 7.1}, "colour_CIELAB": {"L*": 73, "a*": 0, "b*": 0, "C*": 0}, "sunlight_absorbed_by_an_opaque_piece_percent": 53, "daylight_through_a_10_nm_film_percent": 29, "width_of_hyperbolic_range_eV": 0.0, "absorption_of_a_small_sphere_in_water_um2_per_um3": {"400 to 700 nm": 13, "700 to 1350 nm": 6.9}, "mean_interband_ε2_from_800_to_2500_nm": 17}, "structure": {"cell": {"a": 16.313, "b": 4.291, "c": 7.954, "beta": 114.3}, "sites": [["Sr", "4i", 0.145, 0, 0.0708], ["Cu", "4i", 0.0363, 0, 0.3943], ["Cu", "4i", 0.3044, 0, 0.532], ["Cu", "4i", 0.4168, 0, 0.3895], ["Sb", "4i", 0.192, 0, 0.6864], ["Sb", "4i", 0.4777, 0, 0.79]], "relaxed_in": "r²SCAN", "starting_structure": "a calculated one from the Alexandria database"}, "ground_state": {"method": "r²SCAN", "program": "dft", "energy_above_hull_meV_per_atom": 37, "magnetic_order": "none"}, "notes_on_the_results": {"notes": ["The free electrons' plasma energy is 3.24 eV (4.0 along b, 3.4 at 4° from c and 2.0 nearly perpendicular to the bc plane). The plasmon is given for light polarised in the direction in which the crystal conducts best. That polarisation's ε₁ first rises through zero at 1.11 eV, but with an ε₂ of 8.1 that is too damped to count as a plasmon. The lowest zero that is sharp, or has little loss, is the plasmon at 13.65 eV.", "Up to 8 eV, the mean ε₂ of the transitions between bands has a local peak of 16 at 2.1 eV. For light polarised in the direction in which the crystal conducts best, the ε₂ of the transitions between bands is already over 1 at 0.3 eV, the lowest energy that is looked at, so no onset is given. A clear window, in which it stays under 1 just above the plasmon, is looked for only where the plasmon lies under 5 eV.", "At 633 nm, by axis, ε is 2.5 + 17i along c, 9.8 + 11i along b and 12 + 17i perpendicular to the bc plane. Depending on the polarisation, the reflectance runs from 38 to 48%, a contrast of 10 points.", "The absorption of a small sphere of it in water has no strong, clear peak between 0.5 and 5 eV, but rises to 71 μm² per μm³ by 5 eV. The sphere's plasmon needs ε₁ near −3.5 and a small ε₂.", "From 0.39 eV to 1.18 eV, ε₁ is negative for one polarisation and positive for another, and that is the widest of several such stretches. But to count as hyperbolic it has to be larger in size than ε₂ in both, and no such range is 0.05 eV wide. Within that stretch it comes nearest at 0.96 eV, where ε is −5.3 + 8.8i along b and 9.7 + 16i at 42° from a."]}, "run_times": {"this_property": ["r²SCAN single point with independent-particle optics (12 atoms, 240 k-points, 60-point k-mesh for the optics, 181 bands, k·p interpolation between the k-points): 41 s on 16 vCPUs (Intel Xeon)."]}}